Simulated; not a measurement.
{"formula": "YbZnSn", "space_group": "P6_3mc", "property": "Seebeck coefficient against doping and temperature", "of": {"carriers": "holes"}, "method": {"name": "Boltzmann equation at a constant relaxation time, on r²SCAN's bands with spin–orbit coupling", "program": "The DFT code and BoltzTraP2 26.3.1", "known_error": "In our tests on six undoped semimetals at 300 K, it had the wrong sign in four, and missed the measured coefficients by 9 to 177 μV/K. In later tests with the DFT code on ScAs and WSi₂, whose bands overlap by over 1 eV, it had the right signs, and missed their small coefficients by up to 7 μV/K. Our only test on a doped crystal whose bands overlap by over 0.1 eV in r²SCAN was Cu₃SbSe₄, which is really a semiconductor, and there it missed measured coefficients by up to 340 μV/K."}, "notes": ["Each mass is that of one parabolic band with as many holes and the same conductivity or Seebeck coefficient. Those are of the holes alone, and count the undoped crystal's own among them. The Seebeck mass is null where no such band was found.", "The values without an axis are for grains of all orientations side by side.", "While one sign of carrier conducts, the coefficient depends on how the relaxation time changes with energy, and not on its length. The second set of values has scattering in proportion to the density of states, which in doped crystals missed measurements by more, nearly always falling short, and sometimes had the wrong sign. Among undoped semimetals it had the measured sign in CoSi, NbP, NbAs, TaAs and ScAs, but on r²SCAN's bands not in Fe₂VAl.", "Doping only moves the Fermi level in the static crystal's bands, which is crude at 10²¹ per cm³. Phonon drag and polarons are left out, and whether the crystal can be so doped or so heated isn't calculated.", "The remaining notes are on the crystal's structure and ground state.", "r²SCAN binds trivalent Yb too weakly, by about 0.6 eV for each Yb atom beyond its usual error, and divalent YbCl₂ by 0.4, in our tests against measurement. It also puts Yb's filled 4f levels too high, which narrows the gap of a compound of divalent Yb or closes it."], "caution": "Some of these results are doubtful; see the notes after them.", "structure": {"cell": {"a": 4.626, "c": 7.368}, "sites": [["Yb", "2a", 0, 0, 0], ["Zn", "2b", "1/3", "2/3", 0.1885], ["Sn", "2b", "1/3", "2/3", 0.7751]], "relaxed_in": "r²SCAN", "starting_structure": "a measured one from the Crystallography Open Database"}, "values": {"net_doping_per_cm3": [1e+18, 1e+19, 1e+20, 1e+21], "seebeck_coefficient_microvolt_per_K": {"300 K": [-58, -58, -59, -68], "600 K": [-68, -68, -68, -74], "900 K": [-67, -67, -68, -72]}, "seebeck_coefficient_with_scattering_by_density_of_states_microvolt_per_K": {"300 K": [-94, -94, -96, -114], "600 K": [-88, -88, -90, -99], "900 K": [-71, -72, -72, -80]}, "seebeck_coefficient_by_axis_microvolt_per_K": {"a": {"300 K": [-60, -60, -61, -72], "600 K": [-69, -69, -70, -76], "900 K": [-68, -68, -68, -73]}, "c": {"300 K": [-42, -42, -42, -46], "600 K": [-56, -56, -57, -60], "900 K": [-61, -61, -61, -64]}}, "conductivity_over_relaxation_time_1e18_per_ohm_m_s": {"300 K": [80, 80, 78, 66], "600 K": [130, 130, 120, 110], "900 K": [170, 170, 170, 160]}, "conductivity_over_relaxation_time_by_axis_1e18_per_ohm_m_s": {"a": {"300 K": [100, 100, 100, 84], "600 K": [170, 170, 160, 150], "900 K": [220, 220, 220, 200]}, "c": {"300 K": [33, 33, 33, 29], "600 K": [47, 47, 47, 43], "900 K": [61, 61, 60, 57]}}, "undoped_seebeck_coefficient_microvolt_per_K": {"300 K": -58, "600 K": -68, "900 K": -67}, "undoped_seebeck_coefficient_with_scattering_by_density_of_states_microvolt_per_K": {"300 K": -94, "600 K": -88, "900 K": -71}, "undoped_seebeck_coefficient_by_axis_microvolt_per_K": {"a": {"300 K": -60, "600 K": -69, "900 K": -68}, "c": {"300 K": -42, "600 K": -56, "900 K": -61}}, "undoped_conductivity_over_relaxation_time_1e18_per_ohm_m_s": {"300 K": 80, "600 K": 130, "900 K": 170}, "undoped_conductivity_over_relaxation_time_by_axis_1e18_per_ohm_m_s": {"a": {"300 K": 100, "600 K": 170, "900 K": 220}, "c": {"300 K": 33, "600 K": 47, "900 K": 61}}, "undoped_carriers_of_each_sign_per_cm3": {"300 K": 1.3e+21, "600 K": 2e+21, "900 K": 2.7e+21}, "fermi_level_below_the_valence_band_top_eV": {"300 K": [0.64, 0.64, 0.64, 0.66], "600 K": [0.57, 0.57, 0.57, 0.59], "900 K": [0.5, 0.5, 0.5, 0.52]}, "conductivity_mass_in_electron_masses": {"300 K": [1.8, 1.8, 1.9, 2.9], "600 K": [2.9, 3.0, 3.0, 4.1], "900 K": [4.6, 4.6, 4.7, 5.7]}, "seebeck_mass_in_electron_masses": {"300 K": [null, null, null, null], "600 K": [0.33, 0.33, 0.33, 0.29], "900 K": [0.85, 0.85, 0.86, 0.93]}, "overlap_of_these_bands_eV": 0.75}, "ground_state": {"method": "r²SCAN", "program": "dft", "energy_above_hull_meV_per_atom": 0, "magnetic_order": "none"}, "notes_on_the_results": {"notes": ["The undoped crystal's own electrons and holes change the coefficient by 10 μV/K or more up to 10²¹ per cm³ at 300 K, up to 10²¹ at 600 K and up to 10²¹ at 900 K, and the second set's often at heavier doping and lower temperature too. Those values, of which some even have their sign reversed, hang on the overlap, and on giving electrons and holes the same relaxation time. r²SCAN can close a real gap.", "The bands have an overlap of 0.75 eV, against an overlap of 1.03 eV without spin–orbit coupling. A narrow gap or an overlap can change much with the method, and these results with it. r²SCAN puts empty f bands too low and filled ones too high, so these results would be unreliable if the narrow f bands of Yb lay near a band edge, which this calculation doesn't tell.", "Within 0.3 eV of their top, the valence bands have maxima at Γ (one valley).", "BoltzTraP2 interpolated the bands from 676 k-points that symmetry leaves distinct, and misses further points in and around the overlap by about 3 meV.", "If the real crystal has a gap, even HSE06 may leave it too narrow or closed, since the structure was relaxed without one, which can move the bonds that set it.", "The undoped values hang on the overlap, and the coefficient above all on the assumption that electrons and holes have the same relaxation time.", "No doping that was calculated gives the coefficient the carriers' own sign, so they have no power factor.", "The remaining notes are on the crystal's structure and ground state.", "Learned potentials relaxed some other structures of this formula and put them higher, and DFT didn't calculate them, so one may still be lower.", "Spin–orbit coupling takes the ground state's density of states at the Fermi level from 0.30 to 2.35 per eV per atom. So large a change may come from a sharp peak, and is then unreliable."]}, "run_times": {"this_property": ["r²SCAN+SOC single point with band energies, 4 runs (6 atoms, 486 k-points): from 18 s (bands at 30 k-points) to 47 s (bands at 257 k-points) on 16 vCPUs (AMD EPYC), summing to 2.4 min.", "BoltzTraP2, band interpolation and Boltzmann transport (6 atoms, 38 bands, 676 irreducible k-points): 50 s on 4 vCPUs (AMD EPYC).", "BoltzTraP2, band interpolation and search for valleys (6 atoms, 38 bands, 676 irreducible k-points): 30 s on 4 vCPUs (AMD EPYC).", "Together these used 44 vCPU-minutes."]}}